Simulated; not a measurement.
{"series": "cyclo[CCHCHCHCHCHCHCH]*, on the clean faces of conductors", "what_changes": "the face", "about": "These values are gathered from the members' own records, and the series may have further members that aren't given here. A pair of members is compared in the methods that have both. The methods disagree on it if two put it in opposite orders, each by more than any stated margin, and it's otherwise too close to tell if one is within that margin. Signs are counted likewise. A percentage is null where the mean size is within the margin. Agreement between methods doesn't show that they're right.", "quantities": [{"quantity": "the energy of 8 CH4(g) → cyclo[CCHCHCHCHCHCHCH]* + 12.5 H2(g), in eV", "methods_and_checks": ["Plane-wave PAW DFT. rev-vdW-DF2 made the structures and vibrations, from starts that learned potentials proposed, and r²SCAN+rVV10, optB88-vdW and RPBE are single points on those structures. optB88-vdW is close kin to rev-vdW-DF2, so their agreement shows little, and RPBE has no dispersion, so it binds large fragments too weakly. A star marks what is adsorbed. Each fragment is alone in its cell on a clean face, where a film that grows is crowded and rough. Energies are electronic, with no zero-point energy unless they say so. Against 9 binding energies of H, O and small molecules on Ru, Rh and Ir, derived from measurements, the mean absolute error was 0.33 eV (29% of the mean size) in rev-vdW-DF2, 0.49 (43%) in r²SCAN+rVV10, 0.33 (29%) in optB88-vdW and 0.29 (25%) in RPBE. In rev-vdW-DF2, all of them were too strong. RPBE's error is mostly that of NH₃ and two alkanes, which it binds too weakly or not at all. In rev-vdW-DF2, 7 differences between them of over 0.2 eV (0.61 on average) were 25% off, and 100% had the right sign. So rev-vdW-DF2 missed our pass mark (0.2 eV and 25%, with differences under 50% off and 85% right in sign). Trends between faces are barely tested. No measured case had a halogen, a precursor or a large ligand, or was on Mo or a compound."], "members": [{"member": "η₂-CuAl(001)", "rev-vdW-DF2": 8.96, "r²SCAN+rVV10": 10.32, "optB88-vdW": 8.71, "RPBE": 11.14}, {"member": "θ-CuAl₂(001)", "rev-vdW-DF2": 8.94, "r²SCAN+rVV10": 10.18, "optB88-vdW": 8.78, "RPBE": 11.08}], "agreement": {"margin": 0.05, "all methods but RPBE": {"on_each_member's_sign": {"agree": 2, "disagree": 0}, "on_each_pair's_order": {"agree": 0, "disagree": 1}}, "all methods": {"on_each_member's_sign": {"agree": 2, "disagree": 0}, "on_each_pair's_order": {"agree": 0, "disagree": 1}}, "r²SCAN+rVV10 against rev-vdW-DF2": {"on_each_member's_sign": {"agree": 2, "disagree": 0}, "on_each_pair's_order": {"agree": 0, "disagree": 0, "too_close_to_tell": 1}, "mean_difference": 1.3, "mean_absolute_difference_as_percent_of_the_mean_size": 14.5, "mean_absolute_difference_in_changes_between_members_as_percent_of_their_mean_size": null}, "optB88-vdW against rev-vdW-DF2": {"on_each_member's_sign": {"agree": 2, "disagree": 0}, "on_each_pair's_order": {"agree": 0, "disagree": 0, "too_close_to_tell": 1}, "mean_difference": -0.205, "mean_absolute_difference_as_percent_of_the_mean_size": 2.3, "mean_absolute_difference_in_changes_between_members_as_percent_of_their_mean_size": null}, "RPBE against rev-vdW-DF2": {"on_each_member's_sign": {"agree": 2, "disagree": 0}, "on_each_pair's_order": {"agree": 0, "disagree": 0, "too_close_to_tell": 1}, "mean_difference": 2.16, "mean_absolute_difference_as_percent_of_the_mean_size": 24.1, "mean_absolute_difference_in_changes_between_members_as_percent_of_their_mean_size": null}}}]}